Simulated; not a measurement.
{"formula": "SrCa5Sb4", "space_group": "C2/m", "property": "effective masses", "method": {"name": "r²SCAN+rVV10 without spin–orbit coupling or phonons, as the bare bands' conductivity masses, averaged over each edge's carriers at 300 K", "program": "The DFT code and BoltzTraP2 26.3.1", "known_error": "In our tests against HSE06 with spin–orbit coupling, r²SCAN's mean masses were 8% off for the electrons of 12 semiconductors and 13% off for the holes of nine, which were mostly too light."}, "notes": ["A carrier's mass is the harmonic mean over directions.", "The distance to the next band is the least at one k-point, among the states within 0.1 eV of the edge.", "Coordinates of k are in the reciprocal axes of the conventional cell.", "The remaining notes are on the crystal's structure and ground state.", "Without spin–orbit coupling, a narrow gap in r²SCAN+rVV10 of a compound of Sb, Te, Hg or Tl can be too wide as well as too narrow."], "values": {"electron_mass_mₑ": 0.63, "electron_masses_by_direction_mₑ": {"at 8° from a": 0.43, "along b": 0.61, "at 8° from the normal to the ab plane": 1.3}, "electron_density_of_states_mass_mₑ": 1.1, "effective_density_of_conduction_states_at_300_K_per_cm3": 2.8e+19, "conduction_bottom_at": "near k = (1, 0.39, 0)", "distance_to_the_next_conduction_band_eV": 0.4, "hole_mass_mₑ": 0.5, "hole_masses_by_direction_mₑ": {"at 2° from c": 0.21, "along b": 0.88, "at 2° from the normal to the bc plane": 7.4}, "hole_density_of_states_mass_mₑ": 0.98, "effective_density_of_valence_states_at_300_K_per_cm3": 2.4e+19, "valence_top_at": "zone-boundary point k = (1, 0, 0)", "distance_to_the_next_valence_band_eV": 0.73}, "structure": {"cell": {"a": 17.311, "b": 5.066, "c": 7.878, "beta": 94.4}, "sites": [["Sr", "2a", 0, 0, 0], ["Ca", "2c", 0, 0, 0.5], ["Ca", "4i", 0.3303, 0, 0.9979], ["Ca", "4i", 0.3425, 0, 0.5245], ["Sb", "4i", 0.19, 0, 0.2461], ["Sb", "4i", 0.4686, 0, 0.2588]], "relaxed_in": "r²SCAN+rVV10", "starting_structure": "a calculated one from the Alexandria database"}, "ground_state": {"method": "r²SCAN+rVV10", "program": "dft", "energy_above_hull_meV_per_atom": 82, "magnetic_order": "none"}, "run_times": {"this_property": ["r²SCAN+rVV10 single point with band energies, 6 runs (10 atoms, 72 k-points): from 12 s (bands at 50 k-points) to 22 s (bands at 250 k-points) on 16 vCPUs (AMD EPYC), summing to 1.8 min.", "BoltzTraP2, band interpolation and Boltzmann transport (10 atoms, 3 bands, 775 irreducible k-points): 37 s on 4 vCPUs (AMD EPYC).", "Together these used 32 vCPU-minutes."]}}